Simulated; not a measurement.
{"formula": "SrCo2AsP", "space_group": "I4mm", "property": "optical response and colour of a metal", "method": {"name": "r²SCAN", "program": "dft", "known_error": "In our tests on 21 metals, its reflectance near 633 nm missed the measured one by 4 percentage points in the median, but by 19 to 28 in copper, TiN and AuAl₂, and in an earlier test by 38 in VN."}, "notes": ["The spectrum is that of independent particles, without local fields or spin–orbit coupling. The free electrons' damping isn't calculated, but taken as 0.1 eV. The transitions between bands are smeared by 0.1 eV, and their lifetimes, which would smooth peaks and dips, are left out.", "A reflectance is a flat surface's at normal incidence, and the colour is that of its mirror reflection in daylight. They and ε are means over polarisations. The film is free-standing and has that mean ε, and the sunlight is AM1.5G. The sphere is far smaller than the wavelength, and a value for a range is a mean over photon energy. The dip is the lowest clear local minimum from 390 to 750 nm, and its place is only rough.", "These are the figures of the magnetic order that is given, and can change much with that order. The plasma energy and colour can be far off if the moments are false.", "The lowest plasmon is taken as the first energy at which ε₁ rises through zero with an ε₂ under 2, or under 5 if that zero is sharp. The strongest peak of energy loss can lie far higher. Over 8 eV ε₁ often grazes zero, so the plasmon can be many eV wide, and another zero could have counted. Its energy hasn't been tested against measurement.", "The remaining notes are on the crystal's structure and ground state.", "r²SCAN puts the magnetic metals Cr, Fe and Co too low in energy beside many of their compounds, so one that has been made can seem unstable, most of all where that element is among its competing phases.", "r²SCAN can give a metal moments that are too large, or that the real one lacks, and can choose the wrong order."], "caution": "The crystal's structure or ground state is in some doubt; see the notes after the results.", "values": {"unscreened_plasma_energy_of_free_electrons_eV": 4.08, "least_unscreened_plasma_energy_over_polarisations_eV": 2.47, "polarisation_of_plasmon_and_onset": "across c", "lowest_plasmon_eV": 16.0, "interband_onset_eV": null, "reflectance_percent": {"450 nm": 33, "550 nm": 43, "633 nm": 43, "650 nm": 44}, "permittivity_at_633_nm": {"ε1": 1.3, "ε2": 12}, "dip_in_reflectance": {"wavelength_nm": 410, "reflectance_percent": 30}, "interband_ε2": {"0.5 eV": 36, "0.75 eV": 25, "1 eV": 18, "1.25 eV": 16, "1.5 eV": 14, "2 eV": 12, "3 eV": 6.1, "5 eV": 7.8}, "colour_CIELAB": {"L*": 71, "a*": -2, "b*": 11, "C*": 11}, "sunlight_absorbed_by_an_opaque_piece_percent": 50, "daylight_through_a_10_nm_film_percent": 39, "width_of_hyperbolic_range_eV": 0.0, "absorption_of_a_small_sphere_in_water_um2_per_um3": {"400 to 700 nm": 23, "700 to 1350 nm": 9.8}, "mean_interband_ε2_from_800_to_2500_nm": 21}, "structure": {"cell": {"a": 3.867, "c": 11.555}, "sites": [["Sr", "2a", 0, 0, 0], ["Co", "4b", 0, 0.5, 0.2399], ["As", "2a", 0, 0, 0.3497], ["P", "2a", 0, 0, 0.6516]], "relaxed_in": "r²SCAN", "starting_structure": "a calculated one from the Open Quantum Materials Database"}, "ground_state": {"method": "r²SCAN", "program": "dft", "energy_above_hull_meV_per_atom": 63, "magnetic_order": "ferromagnetic", "kind_of_order_is_decided_in_this_method": false}, "notes_on_the_results": {"notes": ["The free electrons' plasma energy is 4.08 eV (4.7 across c and 2.5 along c). The plasmon is given for light polarised across c, where the crystal conducts best. That polarisation's ε₁ first rises through zero at 1.64 eV, but with an ε₂ of 13 that is too damped to count as a plasmon. The lowest zero that is sharp, or has little loss, is the plasmon at 16.00 eV.", "Up to 8 eV, the mean ε₂ of the transitions between bands has local peaks of 38 at 0.6 eV and 8.1 at 4.8 eV. For light polarised across c, the ε₂ of the transitions between bands is already over 1 at 0.3 eV, the lowest energy that is looked at, so no onset is given. A clear window, in which it stays under 1 just above the plasmon, is looked for only where the plasmon lies under 5 eV.", "At 633 nm, by axis, ε is 2.5 + 15i across c and −1.2 + 5.0i along c. Depending on the polarisation, it reflects 47% across c and 37% along c, a contrast of 10 points.", "Between 0.5 and 5 eV, a small sphere of it in water absorbs with its most prominent peak at 3.57 eV, where its cross-section for each volume is 36 μm² per μm³ and ε is −0.27 + 5.7i for the polarisation that absorbs most. By 5 eV that cross-section has risen further, to 49. The sphere's plasmon needs ε₁ near −3.5 and a small ε₂.", "From 5.71 eV to 7.55 eV, ε₁ is negative for one polarisation and positive for another, and that is the widest of several such stretches. But to count as hyperbolic it has to be larger in size than ε₂ in both, and no such range is 0.05 eV wide. Within that stretch it comes nearest at 6.68 eV, where ε is 1.7 + 3.4i across c and −1.1 + 6.0i along c.", "The remaining notes are on the crystal's structure and ground state.", "The magnetic order is undecided, since the lowest states are too close to rank with confidence."]}, "run_times": {"this_property": ["r²SCAN single point with independent-particle optics (5 atoms, 1,200 k-points, 300-point k-mesh for the optics, 77 bands, k·p interpolation between the k-points, spin-polarised): 94 s on 4 vCPUs (AMD EPYC)."]}}